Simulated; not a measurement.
{"formula": "Tl6SCl4", "space_group": "P4/mnc", "property": "spin–orbit splittings at the band edges", "method": {"name": "r²SCAN with spin–orbit coupling", "program": "dft", "known_error": "In our tests on 11 semiconductors with no atom heavier than tellurium, r²SCAN's split-off energies were typically 5% under the measured ones (in Carrier and Wei, arXiv:cond-mat/0403409), while its gaps are usually too narrow, and its spin splittings have had only one test against measurement (Sakano et al., arXiv:1205.3005)."}, "notes": ["The bands, and so the gap, were made self-consistent with spin–orbit coupling, with no atom moved.", "The crystal has an inversion, which with time reversal keeps every level twofold, so no band's spins are split.", "The remaining notes are on the crystal's structure and ground state.", "Without spin–orbit coupling, the gap in r²SCAN+rVV10 of a halide of Tl or Pb is typically about 10% too narrow.", "With spin–orbit coupling a gap in r²SCAN+rVV10 is usually too narrow, so it needn't be nearer the real one than the gap without."], "structure": {"cell": {"a": 8.311, "c": 9.167}, "sites": [["Tl", "4e", 0, 0, 0.3069], ["Tl", "8h", 0.1223, 0.328, 0], ["S", "2a", 0, 0, 0], ["Cl", "8g", 0.1635, 0.6635, 0.25]], "relaxed_in": "r²SCAN+rVV10", "starting_structure": "a calculated one from the Materials Project"}, "values": {"r²SCAN_gap_without_the_coupling_eV": 1.82, "r²SCAN_gap_with_the_coupling_eV": 1.6, "valence_top_at": "Γ", "conduction_bottom_at": "Γ", "valence_spin_splitting_meV": 0, "valence_spin_splitting_coefficient_α_eV_Å": 0, "conduction_spin_splitting_meV": 0, "conduction_spin_splitting_coefficient_α_eV_Å": 0}, "ground_state": {"method": "r²SCAN+rVV10", "program": "dft", "energy_above_hull_meV_per_atom": 0, "magnetic_order": "none"}, "notes_on_the_results": {"notes": ["Without the coupling, neither edge is a threefold level that lies clear of the other bands, so no split-off energy is given."]}, "run_times": {"this_property": ["r²SCAN single point, 2 runs (22 atoms): 16 s (3×3×3 k-mesh) and 30 s (64 k-points) on 4 vCPUs (AMD EPYC).", "r²SCAN single point with band energies (22 atoms, 3×3×3 k-mesh, bands at 52 k-points): 15 s on 16 vCPUs (AMD EPYC).", "r²SCAN single point with band energies (22 atoms, 3×3×3 k-mesh, bands at 5 k-points): 15 s on 4 vCPUs (AMD EPYC).", "r²SCAN+SOC single point with band energies (22 atoms, 3×3×3 k-mesh, with a search for the band edges over many further k-points): 33 s on 16 vCPUs (AMD EPYC).", "Together these used 17 vCPU-minutes."]}}